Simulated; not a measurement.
{"formula": "Hf5Ga2Sb", "space_group": "I4/mcm", "property": "Bader charges", "method": {"name": "r²SCAN, with Bader's analysis of the density", "program": "our DFT code", "known_error": "In our tests on over 100 crystals, our DFT code's and VASP's mean charges of an element differed by 0.01 e in the median, and by about 0.3 e at most, in perchlorates, where our DFT code's match a calculation with all the electrons."}, "notes": ["A Bader charge is not an oxidation state: in a salt it's usually smaller, and in an alloy it also counts how the atoms share the space.", "Our own script averages the atoms' charges, and gives any maximum of the density on a bond between two like atoms of a non-metal or metalloid to those atoms.", "Electrons between the atoms, as in an electride, count as an atom's unless the density has a maximum there.", "The values leave out spin–orbit coupling."], "values": {"mean_charges_e": {"Hf": 0.98, "Ga": -1.54, "Sb": -1.83}, "mean_basin_volumes_Å3": {"Hf": 17.6, "Ga": 21.4, "Sb": 29.2}}, "structure": {"cell": {"a": 7.16, "c": 12.46}, "sites": [["Hf", "4c", 0, 0, 0], ["Hf", "16l", 0.1576, 0.6576, 0.1497], ["Ga", "8h", 0.3626, 0.8626, 0], ["Sb", "4a", 0, 0, 0.25]], "relaxed_in": "r²SCAN", "starting_structure": "a calculated one from the Alexandria database"}, "ground_state": {"method": "r²SCAN", "program": "our DFT code", "energy_above_hull_meV_per_atom": 36, "magnetic_order": "none"}, "run_times": {"this_property": ["Our DFT code, r²SCAN single point with Bader charges (16 atoms, 288 k-points): 2.1 min on 4 vCPUs (Intel Xeon)."]}}